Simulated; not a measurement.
{"formula": "RuZn3", "space_group": "I4/mmm", "property": "surface energy and work function", "of": {"face": "(0 0 1)", "termination": "half a plane of Zn, with Zn at 1.90 Å beneath it as cut"}, "method": {"name": "r²SCAN on a slab", "program": "dft", "known_error": "In our r²SCAN tests on four faces of Fe and Ni, work functions were 0.25 to 1.0 eV too low, and Fe's mean surface energy matched measurement; other magnets' are untested."}, "notes": ["The slab was started in the crystal's magnetic order, and no other was tried at the face.", "The surface stress is rough: in our test on one face of a metal, it went from 0.8 to 1.9 N/m with the mesh and the thickness.", "The moments are sizes, for each element's outermost atoms, however deep those lie. Each is within a sphere whose radius is about 0.4 of its atom's shortest bond, so a change in that bond at the face changes the value by that alone.", "The cut leaves half of one plane on each side, and a face that ends in a whole plane can have very different values.", "The cut breaks 43.4 Zn–Zn (2.63 to 2.66 Å) and 29.0 Ru–Zn (2.77 Å) bonds per nm², for the two new faces together.", "The slab is bare and stoichiometric. A learned potential (PET-OMat) chose its cut and starting positions, from which r²SCAN relaxed it. A reconstruction may have been missed, and no other thickness was tried.", "The remaining notes are on the crystal's structure and ground state.", "r²SCAN can give a metal moments that are too large, or that the real one lacks, and can choose the wrong order."], "caution": "The crystal's structure or ground state is in some doubt; see the notes after the results.", "structure": {"cell": {"a": 3.717, "c": 15.643}, "sites": [["Ru", "4e", 0, 0, 0.119], ["Zn", "4c", 0, 0.5, 0], ["Zn", "4d", 0, 0.5, 0.25], ["Zn", "4e", 0, 0, 0.3714]], "relaxed_in": "r²SCAN", "starting_structure": "a measured one from the Crystallography Open Database", "slab": {"atoms": 32, "thickness_A": 15.6, "surface_cell": {"a": 5.26, "b": 5.26, "gamma": 90.0}}}, "values": {"surface_energy_J_per_m2": 1.64, "work_function_eV": 3.94, "tensile_surface_stress_averaged_over_directions_N_per_m": 1.1, "outer_atoms_move_out_from_slab_middle_A": {"Zn": -0.22}, "moment_within_spheres_of_topmost_atoms_μB": {"Ru": 0.7}, "their_moment_within_spheres_in_the_crystal_μB": {"Ru": 0.72}}, "ground_state": {"method": "r²SCAN", "program": "dft", "energy_above_hull_meV_per_atom": 0, "magnetic_order": "antiferromagnetic"}, "notes_on_the_results": {"notes": ["Another cut of this face gives 1.7 J/m², as the mean of its two sides.", "The remaining notes are on the crystal's structure and ground state.", "Learned potentials relaxed some other structures of this formula and put them higher, and DFT didn't calculate them, so one may still be lower.", "The ground state leaves out spin–orbit coupling, which is strong on Ru, and can change or remove the moments, and with them the order and any gap."]}, "run_times": {"this_property": ["The learned potential PET-OMat, first guess at the structure, which DFT may not use (8 atoms): 7 s on 4 vCPUs (AMD EPYC).", "The learned potential PET-OMat, screening and relaxations of candidate slabs, 3 runs (at most 96 atoms): from 31 s (1 face) to 2.5 min (14 faces) on 16 vCPUs (AMD EPYC), summing to 3.6 min.", "r²SCAN relaxation in a fixed cell, 6 runs (spin-polarised, cell with vacuum): from 44 s (32 atoms, 49 k-points, 4 steps) to 6.9 min (48 atoms, 25 k-points, 5 steps) on 16 vCPUs, summing to 17 min.", "r²SCAN single point, 10 runs (spin-polarised): from 63 s (8 atoms, 1,980 k-points) to 12 min (48 atoms, 56 k-points, cell with vacuum) on 16 vCPUs, summing to 41 min.", "Together these used 17 vCPU-hours.", "These runs were for 5 cuts of its faces together."]}}